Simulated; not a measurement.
{"property": "how strain changes a hop's barrier", "host": "rutile GeO2", "formula": "GeO2", "defect": "an interstitial Au", "symbol": "Au_i", "method": "Plane-wave PAW DFT, in a supercell of 144 sites with one k-point away from Γ, Gaussian smearing of 0.01 eV and no symmetry, at 0 K and without vibrations, dispersion or spin–orbit coupling. The starts are the lowest form and the highest saddle of the lowest path for long-range travel that a search with elastic bands had found in r²SCAN, without strain and with an older build. r²SCAN relaxed the atoms to 0.005 eV/Å without strain, and to 0.01 at each strain of the series. The saddle, to twice those forces, came from a minimum-mode search that tested its curvature and order once but not its ends, and was mostly followed by relaxations across that mode and our own Newton steps along it. HSE06 and PBEsol each moved the atoms again, without strain. Each method has its own lattice and elastic constants, and its cutoff's middle is 570 eV in r²SCAN, 510 eV in HSE06 and 510 eV in PBEsol. Each relaxed cell was searched for lower electronic states. A strained one starts from the unstrained structure and magnetic order, so another form may come lower under strain. Dipoles come from the stress less the perfect supercell's, averaged over the defect's own symmetry. Charged formation energies have Kumagai and Oba's correction, with r²SCAN's static permittivity and its slope in the strain. Their dipoles take the band edge's own slope, in place of the program's estimated offset. A barrier is a plain difference of energies.", "known_error": "This kind missed its check against measurements. The main methods missed five measured migration volumes, all small, by 93% of their mean size on average. Only one was in a host with a gap, germanium, where r²SCAN has the right sign but over twice the size. No saddle's anisotropy was checked. A migration volume can depend on the supercell's size, mostly in oxides and Ge. In r²SCAN a larger supercell changed 13 of 77 migration volumes by over 10% and 0.5 Å³, with a median of 19% among those. Ten of them were among the 32 in oxides, and two among the five in Ge.", "definitions": "Strain and stress are positive in tension. The conventional cell's a lies along x and its b in the plane of x and y, and tensors are listed as xx, yy, zz, yz, xz and xy. The elastic dipole is minus the formation energy's slope in the strain, with the atoms' chemical potentials fixed. The relaxation volume is that energy's slope in the pressure, where 1 Å³ is 6.24 meV/GPa. It's the crystal's change of volume at a fixed number of sites. An atom's listed neighbours are only its nearest, and may leave out bonds that are over about a tenth longer. A charged defect's values depend on where its electrons go, and have the Fermi level tied to the valence band's top unless they name the conduction band. Where a strain splits either edge, dipoles and slopes take its mean. The barrier is the saddle's energy over the lowest form's, which needn't lie beside it, and leaves out the defect's formation. The migration dipole is the saddle's less the mean over the lowest form's orientations, and a positive migration volume means that pressure raises the barrier. Under biaxial strain the crystal is a film on the named plane with a free face, and under uniaxial stress a bar along the named direction with free sides, both by linear elasticity. Slopes are for the printed orientation under each equivalent plane or direction. The series takes at each sign the one that lowers the energy most, as if the defect could turn, and does so for the form and the saddle separately, so it gives the easiest copy of this hop, which needn't be enough for long-range travel. The barrier's slopes hold only while a strain splits the lowest form's orientations by less than kT.", "notes": ["This charge needn't be the stable one at a given Fermi level.", "Without strain, one such path runs only along one line, or any equivalent one, and the search found none as low that spreads further."], "host_crystal": {"space_group": "P4_2/mnm", "a_b_c_Å": {"r²SCAN": [4.412, 4.412, 2.87], "HSE06": [4.408, 4.408, 2.861], "PBEsol": [4.428, 4.428, 2.884]}, "volume_per_atom_Å3": {"r²SCAN": 9.31, "HSE06": 9.27, "PBEsol": 9.42}, "bulk_modulus_GPa": {"r²SCAN": 241, "HSE06": 244, "PBEsol": 220}, "elastic_constants_in_r²SCAN_GPa": {"C11": 324, "C12": 181, "C13": 177, "C33": 581, "C44": 157, "C66": 259}, "band_gap_eV": {"r²SCAN": 2.5, "HSE06": 3.85, "PBEsol": 1.58}, "gap_under_pressure_meV_per_GPa": {"r²SCAN": 51.4, "HSE06": 52.8, "PBEsol": 51.4}}, "lowest_form": {"charge": 1, "net_spin_μB": 0, "structure_in_r²SCAN": {"point_group_within_0.1_Å": "m", "in_words": "One Au lies between the sites, with 3 O at 2.01 to 2.07 Å, 1 O at 2.27 Å and 1 Ge at 2.29 Å. One Ge lies between the sites, with 3 O at 1.74 to 1.75 Å, 1 O at 1.99 Å and 1 Au at 2.29 Å. A site of Ge, which in the perfect crystal has 6 neighbours at a mean 1.89 Å, is empty, with 6 O at 2.03 to 2.27 Å from its middle. The host's other largest moves are O by 0.48 Å, O by 0.48 Å and O by 0.47 Å.", "nearest_atoms_Å": ["Ge -0.25 -1.10 0.00", "Au 0.22 1.14 0.00", "O 1.46 -1.48 0.00", "O -0.91 -0.97 -1.62", "O -0.91 -0.97 1.62", "O -1.18 -2.86 0.00", "O -1.79 1.26 0.00", "O 1.22 0.74 -1.77", "O 1.22 0.74 1.77", "O 1.44 3.05 0.00"]}, "Bader_charges_and_volumes_in_r²SCAN": "Au +0.52 e and 15.1 Å³; Ge +2.38 e and 6.6 Å³; the perfect host's Ge +2.61 e and 5.9 Å³; the perfect host's O -1.31 e and 11.0 Å³", "elastic_dipole_eV": {"r²SCAN": [41.6, 33.5, 41.2, 0.0, 0.0, -3.0], "HSE06": [42.1, 33.3, 41.7, 0.0, 0.0, -3.3], "PBEsol": [37.1, 30.7, 37.5, 0.0, 0.0, -2.8]}, "relaxation_volume_Å3": {"r²SCAN": 25.4, "HSE06": 25.1, "PBEsol": 25.0}, "relaxation_volume_with_the_Fermi_level_at_the_conduction_band_Å3": {"r²SCAN": 33.6, "HSE06": 33.6, "PBEsol": 33.3}}, "saddle": {"charge": 1, "net_spin_μB": 0, "structure_in_r²SCAN": {"point_group_within_0.1_Å": "1", "in_words": "One Au lies between the sites, with 4 O at 2.01 to 2.25 Å, 2 Ge at 2.34 to 2.37 Å and 1 Ge at 2.77 Å. One O has 1 Ge at 1.80 Å and 1 Au at 2.01 Å, and lies 0.68 Å from a site of O, which in the perfect crystal has 3 neighbours at a mean 1.89 Å. The host's other largest moves are O by 0.40 Å and Ge by 0.33 Å.", "nearest_atoms_Å": ["O -0.49 -0.72 -0.50", "Au 0.49 0.72 0.50", "Ge 0.75 -1.24 -1.68", "O 2.39 0.15 1.29", "O -0.75 2.24 1.45", "Ge -1.71 1.10 -0.27", "O 1.67 2.53 -0.15", "Ge 0.72 -1.45 1.33", "Ge 3.16 1.06 -0.18"]}, "Bader_charges_and_volumes_in_r²SCAN": "Au +0.45 e and 14.1 Å³; O -1.08 e and 9.4 Å³", "elastic_dipole_eV": {"r²SCAN": [34.5, 36.5, 32.5, 4.4, 2.9, 0.8], "HSE06": [35.2, 36.9, 31.0, 4.2, 2.8, 1.1], "PBEsol": [31.5, 32.6, 29.1, 3.4, 2.3, 0.8]}, "relaxation_volume_Å3": {"r²SCAN": 23.3, "HSE06": 23.2, "PBEsol": 23.0}, "relaxation_volume_with_the_Fermi_level_at_the_conduction_band_Å3": {"r²SCAN": 31.5, "HSE06": 31.6, "PBEsol": 31.2}}, "hop": {"largest_moves_between_its_ends": "Au by (0.8, -1.2, 1.4) Å, Ge by (0.9, 0.3, -0.1) Å and Ge by (0.2, -0.9, 0.0) Å", "barrier_eV": {"r²SCAN": 0.32, "HSE06": 0.4, "PBEsol": 0.21}, "migration_dipole_eV": {"r²SCAN": [-3.0, -1.0, -8.8, 4.4, 2.9, 0.8], "HSE06": [-2.5, -0.8, -10.7, 4.2, 2.8, 1.1], "PBEsol": [-2.4, -1.3, -8.4, 3.4, 2.3, 0.8]}, "migration_volume_Å3": {"r²SCAN": -2.0, "HSE06": -2.0, "PBEsol": -2.1}, "slopes_of_the_barrier": {"meV_per_%_of_biaxial_strain": {"(0 0 1)": {"r²SCAN": -13, "HSE06": -32, "PBEsol": -15}}, "meV_per_%_of_strain_under_uniaxial_stress": {"[1 0 0]": {"r²SCAN": 11, "HSE06": 4, "PBEsol": 5}, "[0 1 0]": {"r²SCAN": -18, "HSE06": -21, "PBEsol": -12}}}, "classical_rates_with_an_assumed_prefactor_of_1e13_per_s": {"at_400_°C": {"log10_of_hops_per_s": {"r²SCAN": 10.6, "HSE06": 10.0, "PBEsol": 11.5}, "factor_at_1_GPa_of_pressure": {"r²SCAN": 1.2, "HSE06": 1.2, "PBEsol": 1.2}, "range_of_the_methods_in_decades": 1.5}}}, "agreement_of_the_methods": "Each of the defect's volumes and slopes has 3 methods. Of the 8 that aren't close to zero, they agree on every sign, and their range is a median 3% of the largest size. With r²SCAN in a supercell of 360 sites with its own shape and k-point, the migration volume is -1.8 Å³ against -2.0, which differs by 3% of the host's volume per atom. Its dipole's components change by up to 0.7 eV and its principal values by 0.7, of at most 11.4. The barrier there is 0.39 eV against 0.32, a change of 22%.", "series_in_r²SCAN": {"hydrostatic_pressure": {"volume_change_%": [-1.5, 0.0, 1.5], "pressure_GPa": [3.79, 0.0, -3.44], "lowest_form": {"mean_distance_from_Au_to_its_3_nearest_O_Å": [2.049, 2.053, 2.057]}, "saddle": {"mean_distance_from_Au_to_its_3_nearest_O_Å": [2.103, 2.109, 2.115]}, "barrier_eV": [0.268, 0.32, 0.361]}, "biaxial_strain_on_(0 0 1)": {"strain_%": [-2.0, -1.0, 0.0, 1.0, 2.0], "stress_GPa": [-8.91, -4.21, 0.0, 3.72, 6.98], "volume_change_per_unit_strain": 1.39, "lowest_form": {"mean_distance_from_Au_to_its_3_nearest_O_Å": [2.049, 2.051, 2.053, 2.055, 2.058]}, "saddle": {"mean_distance_from_Au_to_its_3_nearest_O_Å": [2.085, 2.095, 2.109, 2.126, 2.147]}, "barrier_eV": [0.242, 0.297, 0.32, 0.264, 0.124]}, "uniaxial_stress_along_[1 0 0]_unless_another_is_named": {"strain_%": [-1.0, 0.0, 1.0], "stress_GPa": [-2.09, 0.0, 2.06], "volume_change_per_unit_strain": 0.37, "lowest_form": {"direction": ["[0 1 0]", null, "[1 0 0]"], "mean_distance_from_Au_to_its_3_nearest_O_Å": [2.053, 2.053, 2.054]}, "saddle": {"direction": ["[1 0 0]", null, "[0 1 0]"], "mean_distance_from_Au_to_its_3_nearest_O_Å": [2.098, 2.109, 2.106]}, "barrier_eV": [0.37, 0.32, 0.367]}}, "run_times": ["r²SCAN relaxation and search for lower states of the perfect supercell, in the DFT code (144 atoms): 155 s on 8 vCPUs (Intel Xeon).", "r²SCAN relaxation and search for lower states, in the DFT code (145 atoms): 194 s on 8 vCPUs (AMD EPYC 9755).", "r²SCAN relaxations and searches for lower states under strain of the perfect supercell, in the DFT code, 4 runs (144 atoms): 183 to 333 s each on 8 vCPUs (AMD EPYC).", "r²SCAN relaxations and searches for lower states under strain, in the DFT code (145 atoms): 1,523 s on 8 vCPUs (AMD EPYC 9755).", "r²SCAN saddle search and search for lower states, in the DFT code (145 atoms): 900 s on 8 vCPUs (AMD EPYC 9755).", "r²SCAN saddle searches and searches for lower states under strain, in the DFT code (145 atoms): 3,210 s on 8 vCPUs (AMD EPYC 9755).", "HSE06 relaxation and search for lower states of the perfect supercell, in the DFT code (144 atoms): 21 s on one H200.", "HSE06 relaxation and search for lower states, in the DFT code (145 atoms): 28 s on one H100.", "HSE06 saddle search and search for lower states, in the DFT code (145 atoms): 28 s on one H100.", "PBEsol relaxation and search for lower states of the perfect supercell, in the DFT code (144 atoms): 51 s on 8 vCPUs (AMD EPYC).", "PBEsol relaxation and search for lower states, in the DFT code (145 atoms): 108 s on 8 vCPUs (AMD EPYC 9755).", "PBEsol saddle search and search for lower states, in the DFT code (145 atoms): 116 s on 8 vCPUs (AMD EPYC 9755).", "r²SCAN relaxation and search for lower states of the perfect supercell, in the DFT code (360 atoms): 207 s on 32 vCPUs (AMD EPYC).", "r²SCAN relaxation and search for lower states, in the DFT code (361 atoms): 635 s on 32 vCPUs (AMD EPYC 9755).", "r²SCAN saddle search and search for lower states, in the DFT code (361 atoms): 559 s on 32 vCPUs (AMD EPYC 9755)."]}